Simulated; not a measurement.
{"formula": "CsRh5S8", "space_group": "C2/m", "property": "band gap", "method": {"name": "HSE06, without phonons or spin–orbit coupling, but for the values that name the coupling", "program": "dft", "known_error": "In our tests on 13 compounds of Ru, Rh or Os without moments, to which it gave under 2.3 eV, HSE06's gap was always wider than the measured one, by 0.35 eV on average."}, "notes": ["HSE06's band edges were sought on its k-mesh, at points where the ground state's bands lie at or near their edges, and where its own levels pointed to a narrower gap. So a place that symmetry doesn't fix is usually taken from those bands, and is only rough.", "Coordinates of k are in the reciprocal axes of the conventional cell."], "structure": {"cell": {"a": 18.174, "b": 3.527, "c": 8.685, "beta": 105.73}, "sites": [["Cs", "2a", 0, 0, 0], ["Rh", "2d", 0, 0.5, 0.5], ["Rh", "4i", 0.1599, 0, 0.4728], ["Rh", "4i", 0.2028, 0, 0.8289], ["S", "4i", 0.0778, 0, 0.6349], ["S", "4i", 0.2619, 0, 0.3444], ["S", "4i", 0.323, 0, 0.0162], ["S", "4i", 0.412, 0, 0.6622]], "relaxed_in": "r²SCAN", "starting_structure": "a calculated one from the Alexandria database"}, "values": {"band_gap_eV": 1.39, "gap_type": "indirect", "valence_top_at": "zone-boundary point k = (1, 0, −0.5)", "conduction_bottom_at": "near k = (0.33, 0.4, 0.33)", "least_direct_gap_eV": 1.74, "least_direct_gap_at": "near k = (0.33, 0.2, 0.33)", "band_gap_with_spin_orbit_eV": 1.39}, "ground_state": {"method": "r²SCAN", "program": "dft", "energy_above_hull_meV_per_atom": 0, "band_gap_eV": 0.64, "magnetic_order": "none"}, "notes_on_the_results": {"notes": ["Spin–orbit coupling doesn't change the gap in r²SCAN on this structure, and so is taken not to change HSE06's."]}, "run_times": {"this_property": ["HSE06 single point with band energies (14 atoms, 60 k-points, bands at 8 k-points): 29 s on 16 vCPUs (AMD EPYC).", "r²SCAN+SOC single point with band energies (14 atoms, 60 k-points, with a search for the band edges over many further k-points): 19 s on 16 vCPUs (AMD EPYC).", "Together these used 13 vCPU-minutes.", "Of these, the runs added for a study of the band edges with spin–orbit coupling (methods run: r²SCAN+SOC) used 5.1 vCPU-minutes.", "A calculation may also rest on runs that weren't added for it."]}}